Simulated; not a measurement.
{"formula": "Ba2YGeS5", "space_group": "Cmc2_1", "property": "relaxed structure and formation energy", "method": {"name": "r²SCAN+rVV10", "program": "dft", "known_error": "On compounds with a large volume per atom in our tests, it missed measured formation enthalpies by 0.06 eV per atom and volumes by 1.7% on average. Its competing phases and elements may have used any of our builds. Put on one zero, their energies agreed within 0.13 meV per atom in nine of ten, but about one magnetic run in fifty ended in another state."}, "notes": ["A learned potential took the relaxation's first steps, and DFT finished it. No distortion of lower symmetry was looked for, except any that an order of spins or orbitals brings, so the crystal may be unstable against one.", "The hull is built from a list of measured and predicted phases of these elements, in the same method. Most of those were relaxed by a learned potential and then loosely by DFT, which in a few left the potential's cell as it was.", "In our tests the cohesive energies of 22 transition metals missed by 0.4 eV per atom on average, and a compound carries its elements' errors in proportion.", "The states at the Fermi level are averaged over about 0.1 eV.", "A label such as Ba1 counts that element's sites, in the structure's order.", "The formation energy is relative to bcc Ba, hcp Y (ferromagnetic in r²SCAN+rVV10, unlike the real metal; the moments lower that metal by about 40 meV per Y atom), diamond Ge and orthorhombic S₈.", "Our list of phases has no other structure of this formula, so none was compared."], "values": {"formation_energy_eV_per_atom": -1.919, "energy_above_hull_meV_per_atom": 71, "cohesive_energy_eV_per_atom": 5.06, "band_gap_eV": 0.0, "states_at_fermi_level_per_eV_per_atom": 0.04, "unenhanced_sommerfeld_coefficient_mJ_per_K2_per_mol_of_atoms": 0.09, "density_g_per_cm3": 4.18, "volume_Å3_per_atom": 26.35, "magnetic_order": "none", "dimensions_of_bonding": 3, "is_polar": true, "nearest_neighbours_Å": {"Ge–S": 2.25, "Y–S": 2.61, "Ba–S": 3.14}, "neighbours": {"Ba1 and Ba2": "8 S at 3.14 to 3.74 Å [more S from 4.27 Å]", "Y": "6 S (1 at 2.61, 2 at 2.75 and 3 at 2.87 Å) [YS₆ octahedron, uneven bonds, angles 80 to 103°]", "Ge": "4 S (1 at 2.25, 2 at 2.36 and 1 at 2.38 Å) [GeS₄, with angles of 98, 102, 109 and 131°]", "S1": "2 Ge at 2.36 Å (131° apart), 1 Y at 2.87 Å and 2 Ba at 3.56 and 3.74 Å", "S2": "2 Y at 2.75 Å (103° apart) and 3 Ba (1 at 3.21 and 2 at 3.25 Å)", "S3": "1 Ge at 2.38 Å, 2 Y at 2.87 Å and 3 Ba (2 at 3.40 and 1 at 3.43 Å)", "S4": "1 Y at 2.61 Å and 4 Ba at 3.14 Å", "S5": "1 Ge at 2.25 Å and 4 Ba (2 at 3.17 and 2 at 3.21 Å)"}, "shortest_distances_of_other_pairs_Å": {"Y–Ge": 3.59, "Ba–Ge": 3.96}, "lowest_mixture_of_other_formulas": [{"formula": "Ba2GeS4", "space_group": "P2_1/m", "share_of_atoms": 0.583, "formation_energy_eV_per_atom": -1.738, "structure_is_by_analogy": true}, {"formula": "BaY2S4", "space_group": "Pnma", "share_of_atoms": 0.389, "formation_energy_eV_per_atom": -2.511, "structure_is_from": "the Materials Project"}, {"formula": "Ge", "share_of_atoms": 0.028}], "energy_above_that_mixture_meV_per_atom": 71}, "structure": {"cell": {"a": 4.294, "b": 17.641, "c": 12.523}, "sites": [["Ba", "4a", 0, 0.1187, 0], ["Ba", "4a", 0, 0.1277, 0.3574], ["Y", "4a", 0, 0.2023, 0.6596], ["Ge", "4a", 0, 0.4472, 0.2509], ["S", "4a", 0, 0.04, 0.6753], ["S", "4a", 0, 0.2997, 0.0229], ["S", "4a", 0, 0.319, 0.309], ["S", "4a", 0, 0.3495, 0.6774], ["S", "4a", 0, 0.4983, 0.9129]], "relaxed_in": "r²SCAN+rVV10", "before_relaxation": {"source": "a calculated one from the Alexandria database", "space_group": "Cmc2_1", "cell": {"a": 4.311, "b": 17.965, "c": 12.776}, "sites": [["Ba", "4a", 0, 0.1199, 0], ["Ba", "4a", 0, 0.1274, 0.357], ["Y", "4a", 0, 0.2029, 0.6583], ["Ge", "4a", 0, 0.4453, 0.2497], ["S", "4a", 0, 0.0423, 0.6722], ["S", "4a", 0, 0.2994, 0.0228], ["S", "4a", 0, 0.3184, 0.3064], ["S", "4a", 0, 0.3484, 0.677], ["S", "4a", 0, 0.4998, 0.9099]]}}, "notes_on_the_results": {"notes": ["Through its 8 S, Ba1 shares faces with 3 Ba, edges with 3 Ba, 3 Y and 2 Ge, and corners with 4 Ba, 3 Y and 2 Ge. Through its 8 S, Ba2 shares faces with 3 Ba, edges with 3 Ba, 3 Y and 2 Ge, and corners with 4 Ba, 3 Y and 1 Ge. Through its 6 S, Y shares edges with 6 Ba, 2 Y and 2 Ge, and corners with 6 Ba. Through its 4 S, Ge shares edges with 4 Ba and 2 Y, and corners with 3 Ba and 2 Ge (Ge–S–Ge 131°).", "The Ba₂GeS₄ in the mixture lies 16 meV per atom below a measured form, which is in space group Pnma (COD 1538526).", "No lower state came from starting with parallel spins."]}, "run_times": {"relaxation_and_ground_state": ["The learned potential PET-MAD, first guess at the structure, which DFT may not use (18 atoms): 14 s on 4 vCPUs (AMD EPYC).", "r²SCAN+rVV10 single point (18 atoms, 24 k-points, spin-polarised): 34 s on 4 vCPUs (AMD EPYC).", "r²SCAN+rVV10 single point, 4 runs (18 atoms): from 12 s (80 k-points, light settings) to 39 s (80 k-points, spin-polarised, light settings) on 16 vCPUs (AMD EPYC), summing to 99 s.", "r²SCAN+rVV10 relaxation (18 atoms, 96 k-points, 6 steps): 31 s on 16 vCPUs (AMD EPYC).", "r²SCAN+rVV10 single point with band energies (18 atoms, 120 k-points, bands at 118 k-points): 48 s on 16 vCPUs (AMD EPYC).", "Together these used 51 vCPU-minutes."]}}